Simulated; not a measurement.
{"formula": "LuIrH3", "space_group": "Cmcm", "property": "plasma frequency and Fermi velocity", "method": {"name": "r²SCAN", "program": "The DFT code and BoltzTraP2 26.3.1", "known_error": "In our tests on 28 metals, its plasma frequencies missed the measured ones by 13% in the median and were mostly too high, most of all in the magnets Fe and FeSn, at 1.7 and 2.6 times the measured."}, "notes": ["BoltzTraP2 interpolated the bands from 914 irreducible k-points. The sums over the Fermi surface are at 300 K, without spin–orbit coupling. The plasma frequency is Drude's, unscreened. All electrons are taken to have one mean free path λ, which isn't calculated. Correlations that make electrons heavier are left out."], "caution": "Some of these results are doubtful; see the notes after them.", "structure": {"cell": {"a": 3.786, "b": 11.087, "c": 4.558}, "sites": [["Lu", "4c", 0, 0.125, 0.25], ["Ir", "4c", 0, 0.4154, 0.25], ["H", "4c", 0, 0.9141, 0.25], ["H", "8f", 0, 0.31, 0.5071]], "relaxed_in": "r²SCAN", "starting_structure": "a calculated one from the Alexandria database"}, "values": {"plasma_frequency_eV": 4.62, "rms_fermi_velocity_1e5_m_per_s": 10.4, "resistivity_times_mean_free_path_1e-16_ohm_m2": 24.2, "lowest_plasma_frequency_eV": 0.78, "highest_plasma_frequency_eV": 7.9, "resistivity_times_mean_free_path_along_best_axis_1e-16_ohm_m2": 8.25, "resistivity_times_mean_free_path_along_worst_axis_1e-16_ohm_m2": 862}, "ground_state": {"method": "r²SCAN", "program": "dft", "energy_above_hull_meV_per_atom": 0, "magnetic_order": "none"}, "notes_on_the_results": {"notes": ["The plasma frequency is 7.90 eV along a, 0.96 along b and 0.78 along c, with a root mean square of 4.62. On their own k-mesh, these sums have 0.073 states per eV and atom at the Fermi level.", "The resistivity times λ is 8.25 × 10⁻¹⁶ Ω m² along a, 532 along b and 862 along c, with a harmonic mean of 24.2.", "Its free electrons move almost only along one direction. Such a metal often opens a gap by a Peierls distortion, which needs a larger cell or less symmetry than the relaxation allows."]}, "run_times": {"this_property": ["r²SCAN single point with band energies (10 atoms, 480 k-points, bands at 136 k-points): 14 s on 4 vCPUs (Intel Xeon).", "r²SCAN single point with band energies, 4 runs (10 atoms, 480 k-points): from 9 s (bands at 362 k-points) to 13 s (bands at 914 k-points) on 16 vCPUs (Intel Xeon), summing to 44 s.", "BoltzTraP2, band interpolation and Boltzmann transport, 3 runs (10 atoms, 2 bands): from 3 s (136 irreducible k-points) to 7 s (914 irreducible k-points) on 4 vCPUs (AMD EPYC), summing to 14 s.", "Together these used 14 vCPU-minutes."]}}